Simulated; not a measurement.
{"fragment": "CH3C", "formula": "C2H3", "face": "IrSi(011)", "about": "Part of a network of reactions for the thermal atomic layer deposition of IrSi on itself. The slab was cut from the crystal at rev-vdW-DF2's lattice (a = 5.556, b = 3.295, c = 6.265 Å), and is 7.4 Å thick, with its lowest 50% of atoms held and Si outermost. In rev-vdW-DF2 it had the lowest surface energy, by only 1 to 3%, of 38 endings of 9 low-index faces that aren't polar, each in its smallest cell, at chemical potentials midway between those of the film's equilibria with its two neighbouring solids. In rev-vdW-DF2's tests of this slab with Cl, CO and an adatom, a finer k-mesh than the energies' moved an energy of adsorption by up to 0.03 eV (1.6%), and more held layers by 0.07 eV (4.1%), where the percentages are of those energies' mean size.", "method": "Plane-wave PAW DFT. rev-vdW-DF2 made the structures and vibrations, from starts that learned potentials proposed, and r²SCAN+rVV10, optB88-vdW and RPBE are single points on those structures. optB88-vdW is close kin to rev-vdW-DF2, so their agreement shows little, and RPBE has no dispersion, so it binds large fragments too weakly. A star marks what is adsorbed. Each fragment is alone in its cell on a clean face, where a film that grows is crowded and rough. Energies are electronic, with no zero-point energy unless they say so. The slab is Ir48Si48, with its lowest 48 atoms held, in a cell of 1.57 nm² by 22.5 Å, with a dipole correction. Its k-mesh is 2×2 shifted for structures and 2×2 shifted for energies, which are extrapolated from a Gaussian smearing of 0.2 eV. Each energy had a search for lower electronic states. rev-vdW-DF2's also tested for a magnet, and the other methods have spin only where it found one. Free molecules and solids were relaxed in rev-vdW-DF2 too, in cells and meshes of their own, and each method has one cutoff for them and the slab. Atoms count as bonded within 1.22 times the sum of their covalent radii plus 0.1 Å, and hollows of different stacking aren't told apart. Wavenumbers are with the slab held still, so by the reduced mass the stretch of a bond to one of its atoms is too low, by up to about half where that atom is much the lighter.", "search": "The learned potential PET-MAD relaxed 40 starts, which were made by docking it at random sites. It then tried 16 changes to the lowest. Another learned potential relaxed 96 more starts. DFT relaxed 4 of the proposed structures.", "known_errors": ["Against 9 binding energies of H, O and small molecules on Ru, Rh and Ir, derived from measurements, the mean absolute error was 0.33 eV (29% of the mean size) in rev-vdW-DF2, 0.49 (43%) in r²SCAN+rVV10, 0.33 (29%) in optB88-vdW and 0.29 (25%) in RPBE. In rev-vdW-DF2, all of them were too strong. RPBE's error is mostly that of NH₃ and two alkanes, which it binds too weakly or not at all. In rev-vdW-DF2, 7 differences between them of over 0.2 eV (0.61 on average) were 25% off, and 100% had the right sign. So rev-vdW-DF2 missed our pass mark (0.2 eV and 25%, with differences under 50% off and 85% right in sign). Trends between faces are barely tested. No measured case had a halogen, a precursor or a large ligand, or was on Mo or a compound.", "A random 75 early fragments were searched again, about three times as hard and from another seed. In rev-vdW-DF2 that found a state over 0.1 eV lower (3% of a mean formation energy) in 6 of them, by at most 0.8 eV. The larger ones among them had had about 50 to 65 starts on PET-MAD, where later ones have 112."], "formation_energy_eV": {"reaction": "2 CH4(g) → CH3C* + 2.5 H2(g)", "rev-vdW-DF2": 2.14, "r²SCAN+rVV10": 2.36, "optB88-vdW": 2.13, "RPBE": 2.69, "range": "0.56 eV, 24% of their mean size (0.23 eV without RPBE)", "signs": "agree"}, "in_rev-vdW-DF2": {"bonded": "C to 2 Ir", "bonds_to_the_slab_Å": {"C1–Ir(s)": [1.92, 1.93]}, "own_bonds_Å": {"C1–C2": 1.47, "C2–H3": 1.1, "C2–H4": 1.1, "C2–H5": 1.11}, "bader_charge_e": -0.09, "bader_charges_e": {"C1": -0.26, "C2": 0.03, "H3": 0.04, "H4": 0.04, "H5": 0.06}, "work_function_eV": {"clean": 4.95, "with_it": 4.54}, "d_band_centre_of_the_bonded_atoms_when_clean_eV": -2.11, "largest_move_of_a_slab_atom_Å": 0.39, "wavenumbers_cm-1": "59 86 177 360 458 543 910 999 1178 1314 1379 1406 2907 2973 3011", "poses_and_their_eV_above_it_on_the_structures_mesh": [["C to 2 Ir", 0.0], ["C to 2 Ir and 1 Si", 0.02], ["C to 2 Ir and 1 Si", 0.27]], "structure_Å": "C1 0.00 0.00 1.02; C2 0.15 0.07 2.48; H3 0.79 -0.74 2.86; H4 -0.82 0.07 3.00; H5 0.66 1.03 2.71; Ir(s) 1.18 -0.44 -0.45; Ir(s) -1.35 0.56 -0.23"}, "run_times": ["a search for a fragment's poses with the learned potential PET-MAD (101 atoms): 187 s on 16 vCPUs (AMD EPYC).", "relaxations with a learned potential, and not DFT (101 atoms): 11 s on one shared H100.", "rev-vdW-DF2 relaxation of a slab, 5 runs (96 to 101 atoms): 55 to 236 s each on 16 vCPUs (AMD EPYC, Intel Xeon).", "rev-vdW-DF2 single point on a slab, with a search for lower electronic states, 4 runs (96 to 101 atoms): 24 to 648 s each on 16 vCPUs (AMD EPYC, Intel Xeon).", "r²SCAN+rVV10 single point on a slab, with a search for lower electronic states, 2 runs (96 to 101 atoms): 126 to 387 s each on 16 vCPUs (AMD EPYC, Intel Xeon).", "optB88-vdW single point on a slab, with a search for lower electronic states, 2 runs (96 to 101 atoms): 24 to 32 s each on 16 vCPUs (AMD EPYC).", "RPBE single point on a slab, with a search for lower electronic states, 2 runs (96 to 101 atoms): 22 to 33 s each on 16 vCPUs (AMD EPYC).", "rev-vdW-DF2 force constants of an adsorbate by finite differences in the DFT code (101 atoms): 585 s on 16 vCPUs (AMD EPYC)."]}